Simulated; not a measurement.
{"formula": "ZrAgSn2", "space_group": "P4/nmm", "property": "plasma frequency and Fermi velocity", "method": {"name": "r²SCAN", "program": "The DFT code and BoltzTraP2 26.3.1", "known_error": "In our tests on 28 metals, its plasma frequencies missed the measured ones by 13% in the median and were mostly too high, most of all in the magnets Fe and FeSn, at 1.7 and 2.6 times the measured."}, "notes": ["BoltzTraP2 interpolated the bands from 765 irreducible k-points. The sums over the Fermi surface are at 300 K, without spin–orbit coupling. The plasma frequency is Drude's, unscreened. All electrons are taken to have one mean free path λ, which isn't calculated. Correlations that make electrons heavier are left out."], "structure": {"origin_choice": 2, "cell": {"a": 4.176, "c": 9.896}, "sites": [["Zr", "2c", 0.25, 0.25, 0.2659], ["Ag", "2a", 0.75, 0.25, 0], ["Sn", "2b", 0.75, 0.25, 0.5], ["Sn", "2c", 0.25, 0.25, 0.8031]], "relaxed_in": "r²SCAN", "starting_structure": "a calculated one from the Open Quantum Materials Database"}, "values": {"plasma_frequency_eV": 4.07, "rms_fermi_velocity_1e5_m_per_s": 5.39, "resistivity_times_mean_free_path_1e-16_ohm_m2": 17.1, "lowest_plasma_frequency_eV": 3.39, "highest_plasma_frequency_eV": 4.37, "resistivity_times_mean_free_path_along_best_axis_1e-16_ohm_m2": 15.3, "resistivity_times_mean_free_path_along_worst_axis_1e-16_ohm_m2": 22.6}, "ground_state": {"method": "r²SCAN", "program": "dft", "energy_above_hull_meV_per_atom": 18, "magnetic_order": "none"}, "notes_on_the_results": {"notes": ["The plasma frequency is 4.37 eV in the ab plane and 3.39 along c, with a root mean square of 4.07. On their own k-mesh, these sums have 0.47 states per eV and atom at the Fermi level.", "The resistivity times λ is 15.3 × 10⁻¹⁶ Ω m² in the ab plane and 22.6 along c, with a harmonic mean of 17.1."]}, "run_times": {"this_property": ["r²SCAN single point with band energies, 2 runs (8 atoms, 256 k-points): 13 s (bands at 56 k-points) and 13 s (bands at 126 k-points) on 4 vCPUs (AMD EPYC).", "r²SCAN single point with band energies, 5 runs (8 atoms, 256 k-points): from 10 s (bands at 312 k-points) to 19 s (bands at 765 k-points) on 16 vCPUs (AMD EPYC), summing to 65 s.", "BoltzTraP2, band interpolation and Boltzmann transport, 4 runs (8 atoms, 4 bands): from 3 s (56 irreducible k-points) to 7 s (765 irreducible k-points) on 4 vCPUs (AMD EPYC), summing to 18 s.", "Together these used 20 vCPU-minutes."]}}